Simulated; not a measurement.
{"formula": "HfTi4Te10", "space_group": "P-3m1", "property": "relaxed structure and formation energy", "method": {"name": "r²SCAN+rVV10", "program": "dft", "known_error": "On layered crystals in our tests, it missed measured formation enthalpies by 0.08 eV per atom and volumes by 1.9% on average. Its competing phases and elements may have used any of our builds. Put on one zero, their energies agreed within 0.13 meV per atom in nine of ten, but about one magnetic run in fifty ended in another state."}, "notes": ["The values with spin–orbit coupling rest on a further run, with no atom moved. All the others leave it out.", "The hull is built from a list of measured and predicted phases of these elements, in the same method. Most of those were relaxed by a learned potential and then loosely by DFT, which in a few left the potential's cell as it was.", "In our tests the cohesive energies of 22 transition metals missed by 0.4 eV per atom on average, and a compound carries its elements' errors in proportion.", "The states at the Fermi level are averaged over about 0.1 eV.", "A label such as Ti1 counts that element's sites, in the structure's order.", "The formation energy is relative to hcp Hf, ω-Ti (lower in r²SCAN+rVV10 than its usual form) and trigonal Te.", "Our list of phases has no other structure of this formula, so none was compared."], "structure": {"cell": {"a": 3.824, "c": 33.09}, "sites": [["Hf", "1a", 0, 0, 0], ["Ti", "2c", 0, 0, 0.2032], ["Ti", "2c", 0, 0, 0.4011], ["Te", "2d", "1/3", "2/3", 0.0548], ["Te", "2d", "1/3", "2/3", 0.254], ["Te", "2d", "1/3", "2/3", 0.4519], ["Te", "2d", "1/3", "2/3", 0.6496], ["Te", "2d", "1/3", "2/3", 0.8475]], "relaxed_in": "r²SCAN+rVV10", "before_relaxation": {"source": "a calculated one, made by putting other elements into a structure from the Materials Project or the Crystallography Open Database and relaxing it with the learned potential PET-OMat", "space_group": "P-3m1", "cell": {"a": 3.816, "c": 34.751}, "sites": [["Hf", "1a", 0, 0, 0], ["Ti", "2c", 0, 0, 0.2089], ["Ti", "2c", 0, 0, 0.4036], ["Te", "2d", "1/3", "2/3", 0.053], ["Te", "2d", "1/3", "2/3", 0.258], ["Te", "2d", "1/3", "2/3", 0.4526], ["Te", "2d", "1/3", "2/3", 0.6455], ["Te", "2d", "1/3", "2/3", 0.8402]]}}, "values": {"formation_energy_eV_per_atom": -0.854, "energy_above_hull_meV_per_atom": 6, "cohesive_energy_eV_per_atom": 4.28, "band_gap_eV": 0.0, "states_at_fermi_level_per_eV_per_atom": 0.38, "unenhanced_sommerfeld_coefficient_mJ_per_K2_per_mol_of_atoms": 0.9, "density_g_per_cm3": 6.52, "volume_Å3_per_atom": 27.94, "magnetic_order": "none", "formation_energy_with_spin_orbit_eV_per_atom": -0.851, "band_gap_with_spin_orbit_eV": 0.0, "states_at_fermi_level_with_spin_orbit_per_eV_per_atom": 0.41, "dimensions_of_bonding": 2, "is_polar": false, "nearest_neighbours_Å": {"Ti–Te": 2.77, "Hf–Te": 2.86}, "neighbours": {"Hf": "6 Te at 2.86 Å [HfTe₆ octahedron, angles 84 to 96°]", "Ti1 and Ti2": "6 Te at 2.77 Å [TiTe₆ octahedron]", "Te1": "3 Hf at 2.86 Å", "Te2, Te3, Te4 and Te5": "3 Ti at 2.77 Å"}, "shortest_distances_of_other_pairs_Å": {"Hf–Hf": 3.82, "Ti–Ti": 3.82}, "lowest_mixture_of_other_formulas": [{"formula": "TiTe2", "space_group": "P-3m1", "share_of_atoms": 0.8, "formation_energy_eV_per_atom": -0.83, "structure_is_from": "the Materials Project"}, {"formula": "HfTe2", "space_group": "P-3m1", "share_of_atoms": 0.2, "formation_energy_eV_per_atom": -0.981, "structure_is_from": "the Materials Project"}], "energy_above_that_mixture_meV_per_atom": 6}, "notes_on_the_results": {"notes": ["DFT reaches this structure both by itself and after a learned potential has taken the relaxation's first steps. No distortion of lower symmetry was looked for, except any that an order of spins or orbitals brings, so the crystal may be unstable against one.", "Through its 6 Te, Hf shares edges with 6 Hf. Through its 6 Te, each Ti shares edges with 6 Ti.", "The strongest bonds, judged by their lengths, form layers, and the shortest contact between those is Te–Te at 3.88 Å.", "No lower state came from starting with parallel or opposed spins. The first, coarse run had moments, which died in the relaxation."]}, "run_times": {"relaxation_and_ground_state": ["r²SCAN+rVV10 single point, 10 runs (15 atoms): from 10 s (200 k-points, light settings) to 75 s (144 k-points, spin-polarised, light settings) on 4 vCPUs, summing to 6.7 min.", "r²SCAN+rVV10 single point, 3 runs (30 atoms, spin-polarised, light settings): from 26 s to 65 s (both of those: 72 k-points) on 16 vCPUs, summing to 2.2 min.", "r²SCAN+rVV10 relaxation, 2 runs (15 atoms): 2.6 min (338 k-points, 4 steps) and 3.0 min (144 k-points, spin-polarised, 7 steps) on 4 vCPUs (Intel Xeon).", "r²SCAN+rVV10 relaxation, 3 runs (15 atoms, spin-polarised, 7 steps): from 19 s (49 k-points) to 38 s (144 k-points) on 16 vCPUs, summing to 83 s.", "r²SCAN+rVV10 single point with band energies (15 atoms, 144 k-points, bands at 76 k-points): 11 s on 16 vCPUs (AMD EPYC).", "r²SCAN+rVV10 single point with density of states (15 atoms, 64 k-points, 512-point k-mesh for the density of states): 23 s on 4 vCPUs (AMD EPYC 9R45).", "r²SCAN+rVV10+SOC single point with density of states (15 atoms, 64 k-points, 512-point k-mesh for the density of states): 37 s on 16 vCPUs (Intel Xeon).", "Together these used 2.0 vCPU-hours."]}}